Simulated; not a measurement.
{"formula": "AcPdBr", "space_group": "P-3m1", "property": "effective masses", "method": {"name": "r²SCAN+rVV10 without spin–orbit coupling or phonons, as the bare bands' conductivity masses, averaged over each edge's carriers at 300 K", "program": "The DFT code and BoltzTraP2 26.3.1", "known_error": "In our tests against HSE06 with spin–orbit coupling, r²SCAN's mean masses were 8% off for the electrons of 12 semiconductors and 13% off for the holes of nine, which were mostly too light."}, "notes": ["A carrier's mass is the harmonic mean over directions.", "The distance to the next band is the least at one k-point, among the states within 0.1 eV of the edge.", "Spin–orbit coupling on its heavy atoms can change the masses markedly.", "Coordinates of k are in the reciprocal axes of the conventional cell."], "caution": "Some of these results are doubtful; see the notes after them.", "values": {"electron_mass_mₑ": 2.9, "electron_masses_by_direction_mₑ": {"in the ab plane": 2.2, "along c": 8.2}, "electron_density_of_states_mass_mₑ": 7.9, "effective_density_of_conduction_states_at_300_K_per_cm3": 5.5e+20, "conduction_bottom_at": "L", "distance_to_the_next_conduction_band_eV": 0.22, "hole_mass_mₑ": 0.85, "hole_masses_by_direction_mₑ": {"in the ab plane": 0.58, "along c": 9.3}, "hole_density_of_states_mass_mₑ": 6.8, "effective_density_of_valence_states_at_300_K_per_cm3": 4.5e+20, "valence_top_at": "near k = (0.17, 0.17, 0)", "distance_to_the_next_valence_band_eV": 1.34}, "structure": {"cell": {"a": 4.497, "c": 10.797}, "sites": [["Pd", "2d", "1/3", "2/3", 0.0307], ["Ac", "2c", 0, 0, 0.1854], ["Br", "2d", "1/3", "2/3", 0.6366]], "relaxed_in": "r²SCAN+rVV10", "starting_structure": "a calculated one from the Alexandria database"}, "ground_state": {"method": "r²SCAN+rVV10", "program": "dft", "energy_above_hull_meV_per_atom": 68, "magnetic_order": "none"}, "notes_on_the_results": {"notes": ["HSE06 puts the conduction bottom at K, so the electrons' masses may differ from these.", "The remaining notes are on the crystal's structure and ground state.", "The crystal's relaxation began in space group C2/m with 6 atoms in the primitive cell, and ended within 0.03 Å of the higher symmetry of space group P-3m1.", "In our tests on compounds of Rh, Ir, Pd, Pt or Au with oxygen or a halogen, so narrow a gap in r²SCAN+rVV10 was typically 45 to 65% narrower than HSE06's, which may itself be too wide."]}, "run_times": {"this_property": ["r²SCAN+rVV10 single point with band energies, 2 runs (6 atoms, 120 k-points): 37 s (bands at 1 k-point) and 54 s (bands at 82 k-points) on 4 vCPUs (Intel Xeon).", "r²SCAN+rVV10 single point with band energies, 4 runs (6 atoms, 120 k-points): from 20 s to 34 s (both of those: bands at 320 k-points) on 16 vCPUs (Intel Xeon), summing to 1.7 min.", "BoltzTraP2, band interpolation and Boltzmann transport (6 atoms, 4 bands, 610 irreducible k-points): 5 s on 4 vCPUs (AMD EPYC).", "Together these used 34 vCPU-minutes."]}}